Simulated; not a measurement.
{"formula": "Ti5IrZn2", "space_group": "I4/mmm", "property": "Mössbauer parameters", "of": {"nucleus": "193Ir"}, "method": {"name": "r²SCAN", "program": "dft", "known_error": "These runs use the DFT code's usual PAW data, as the ground state did."}, "notes": ["The hyperfine field rests on the calculated magnetic order, leaves out its orbital and dipolar parts, which can be as large, and isn't given as a value. It has hardly been tested at this nucleus, and may be several times off.", "Spin–orbit coupling is left out, which can move the gradients at and beside Ir. In our tests it moved some heavy elements' by next to nothing, and Bi's in Bi₂Se₃ by over half.", "The gradients are those of the magnetic state, whose order, uneven filling of the orbitals or slight distortion can give a site a gradient or an asymmetry that the structure's symmetry forbids.", "The remaining notes are on the crystal's structure and ground state.", "r²SCAN can give a metal moments that are too large, or that the real one lacks, and can choose the wrong order."], "structure": {"cell": {"a": 4.458, "c": 12.477}, "sites": [["Ti", "2a", 0, 0, 0], ["Ti", "8g", 0, 0.5, 0.1241], ["Ir", "2b", 0, 0, 0.5], ["Zn", "4e", 0, 0, 0.2463]], "relaxed_in": "r²SCAN", "starting_structure": "a calculated one from the Alexandria database"}, "values": {"sites": {"Ir": {"isomer_shift_mm_per_s": 1.91, "quadrupole_splitting_mm_per_s": 2.52, "Vzz_1e21_V_per_m2": 16.3, "asymmetry": 0.01, "Vzz_axis": "along c", "contact_hyperfine_field_T": null}}}, "ground_state": {"method": "r²SCAN", "program": "dft", "energy_above_hull_meV_per_atom": 40, "magnetic_order": "antiferromagnetic"}, "notes_on_the_results": {"notes": ["The parameters are for atoms at rest. Velocities are for the γ ray of 73 keV. The splitting has the sign of eQVzz, for the ground level's tabulated quadrupole moment Q of +751 mb (Stone, IAEA, INDC(NDS)-0833, 2021).", "At Ir the calculation gives a contact hyperfine field of zero.", "By Löwdin's projections in the DFT code, Ir's d orbitals hold 7.94 electrons, and dxy + dx²−y² − (dxz + dyz)/2 − dz² is −0.02, with z along the axis of Vzz. These counts move charge from anions to cations, so they compare only between sites with like neighbours, and to about 0.03 electron. A positive imbalance makes Vzz more positive, but uneven p orbitals, which aren't counted, often outweigh it.", "The isomer shift is against Ir metal, from the density at the nucleus by a straight line that is fitted to the measured shifts of 7 sites. So few sites make the known error itself unsure, and five of them are complex ions, which we calculated in salts of our own choice."]}, "run_times": {"this_property": ["r²SCAN single point with electric field gradients (16 atoms, 875 k-points, spin-polarised): 4.2 min on 16 vCPUs (Intel Xeon).", "r²SCAN single point with electric field gradients on a coarser k-mesh as a check (16 atoms, 392 k-points, spin-polarised): 99 s on 16 vCPUs (Intel Xeon).", "r²SCAN single point (16 atoms, 392 k-points, spin-polarised): 52 s on 16 vCPUs (AMD EPYC).", "Together these used 1.8 vCPU-hours."]}}